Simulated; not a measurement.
{"formula": "FeNiPt4", "space_group": "Cmmm", "property": "electric field gradients and quadrupole couplings", "method": {"name": "r²SCAN", "program": "our DFT code", "known_error": "These runs use our DFT code's usual PAW data, as the ground state did."}, "notes": ["The gradients are for atoms at rest. Vzz is the tensor's principal value of largest size. A coupling is the size of eQVzz/h, for the isotope's tabulated quadrupole moment Q (Stone, IAEA, INDC(NDS)-0833, 2021). A site's number counts its element's sites in the structure's order.", "Spin–orbit coupling is left out, which can move the gradients at and beside Pt. In our tests it moved some heavy elements' by next to nothing, and Bi's in Bi₂Se₃ by over half.", "The gradients are those of the magnetic state, whose order, uneven filling of the orbitals or slight distortion can give a site a gradient or an asymmetry that the structure's symmetry forbids. Where it makes a site's atoms differ, the largest is given. An NQR line leaves out the hyperfine field of that order, which would split it.", "The remaining notes are on the crystal's structure and ground state.", "r²SCAN can give a metal moments that are too large, or that the real one lacks, and can choose the wrong order."], "caution": "Some of these results are doubtful; see the notes after them.", "values": {"sites": {"Fe": {"Vzz_1e21_V_per_m2": -2.4, "asymmetry": 0.05}, "Ni": {"Vzz_1e21_V_per_m2": -2.89, "asymmetry": 0.75, "isotope": "61Ni", "quadrupole_coupling_size_MHz": 11.3, "highest_NQR_line_MHz": 6.17}, "Pt1": {"Vzz_1e21_V_per_m2": 5.3, "asymmetry": 0.2, "Vzz_axis": "along b"}, "Pt2": {"Vzz_1e21_V_per_m2": 4.26, "asymmetry": 0.21, "Vzz_axis": "along b"}}}, "structure": {"cell": {"a": 3.874, "b": 11.269, "c": 3.879}, "sites": [["Fe", "2a", 0, 0, 0], ["Ni", "2c", 0.5, 0, 0.5], ["Pt", "4i", 0, 0.3448, 0], ["Pt", "4j", 0, 0.1581, 0.5]], "relaxed_in": "r²SCAN", "starting_structure": "a guess, made by putting other elements into another crystal's structure, and relaxing or resizing it with learned potentials"}, "ground_state": {"method": "r²SCAN", "program": "our DFT code", "energy_above_hull_meV_per_atom": 0, "magnetic_order": "ferromagnetic"}, "notes_on_the_results": {"notes": ["By Löwdin's projections in our DFT code, Pt1's d orbitals hold 9.03 electrons, and dxy + dx²−y² − (dxz + dyz)/2 − dz² is −0.06, with z along the axis of Vzz; Pt2's d orbitals hold 9.02 electrons, and dxy + dx²−y² − (dxz + dyz)/2 − dz² is −0.05, with z along the axis of Vzz. These counts move charge from anions to cations, so they compare only between sites with like neighbours, and to about 0.03 electron. A positive imbalance makes Vzz more positive, but uneven p orbitals, which aren't counted, often outweigh it.", "The gradient at Pt1 and Pt2 is what is left of large parts that cancel.", "The gradient at Ni is less sure than the known error says. In our repeats of gradients over 0.3 × 10²¹ V/m² that passed our other checks, our DFT code's and VASP's sizes differed by over a quarter at 17 of 48 sites of Ni, against 4% of the sites of most other elements.", "At Fe and Ni, a coarser mesh of k-points may change the gradient by up to a quarter, or by 0.04 × 10²¹ V/m² where it is small.", "We haven't compared a gradient at Pt1 and Pt2 with measurement, so the known error doesn't cover it."]}, "run_times": {"this_property": ["Our DFT code, r²SCAN single point with electric field gradients (6 atoms, 4,500 k-points, spin-polarised): 64 s on 16 vCPUs (Intel Xeon).", "Our DFT code, r²SCAN single point with electric field gradients on a coarser k-mesh as a check (6 atoms, 2,112 k-points, spin-polarised): 1.7 min on 4 vCPUs (Intel Xeon).", "Our DFT code, r²SCAN single point (6 atoms, 1,280 k-points, spin-polarised): 42 s on 16 vCPUs (AMD EPYC).", "Together these used 35 vCPU-minutes."]}}